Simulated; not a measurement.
{"formula": "Ba2AgZn2", "space_group": "C2/m", "property": "optical response and colour of a metal", "method": {"name": "r²SCAN", "program": "dft", "known_error": "In our tests on 21 metals, its reflectance near 633 nm missed the measured one by 4 percentage points in the median, but by 19 to 28 in copper, TiN and AuAl₂, and in an earlier test by 38 in VN."}, "notes": ["The spectrum is that of independent particles, without local fields or spin–orbit coupling. The free electrons' damping isn't calculated, but taken as 0.1 eV. The transitions between bands are smeared by 0.1 eV, and their lifetimes, which would smooth peaks and dips, are left out.", "A reflectance is a flat surface's at normal incidence, and the colour is that of its mirror reflection in daylight. They and ε are means over polarisations. The film is free-standing and has that mean ε, and the sunlight is AM1.5G. The sphere is far smaller than the wavelength, and a value for a range is a mean over photon energy.", "r²SCAN puts the filled d bands of Ag too high, so any transitions from them begin too low, in a true metal by some tenths of an eV.", "The lowest plasmon is taken as the first energy at which ε₁ rises through zero with an ε₂ under 2, or under 5 if that zero is sharp. The strongest peak of energy loss can lie far higher."], "values": {"unscreened_plasma_energy_of_free_electrons_eV": 2.68, "least_unscreened_plasma_energy_over_polarisations_eV": 2.19, "polarisation_of_plasmon_and_onset": "in the direction in which the crystal conducts best", "lowest_plasmon_eV": 7.41, "interband_onset_eV": null, "reflectance_percent": {"450 nm": 56, "550 nm": 63, "633 nm": 68, "650 nm": 69}, "permittivity_at_633_nm": {"ε1": -9.7, "ε2": 9.1}, "interband_ε2": {"0.5 eV": 79, "0.75 eV": 52, "1 eV": 35, "1.25 eV": 25, "1.5 eV": 18, "2 eV": 8.7, "3 eV": 4.0, "5 eV": 3.2}, "plasmonic_quality_−ε1/ε2_at_633_nm": 1.1, "colour_CIELAB": {"L*": 84, "a*": 0, "b*": 7, "C*": 7}, "sunlight_absorbed_by_an_opaque_piece_percent": 34, "daylight_through_a_10_nm_film_percent": 45, "width_of_hyperbolic_range_eV": 0.0, "absorption_of_a_small_sphere_in_water_um2_per_um3": {"400 to 700 nm": 42, "700 to 1350 nm": 5.3}, "mean_interband_ε2_from_800_to_2500_nm": 39}, "structure": {"cell": {"a": 12.012, "b": 4.77, "c": 12.256, "beta": 115.71}, "sites": [["Ba", "4i", 0.0984, 0, 0.3897], ["Ba", "4i", 0.298, 0, 0.8567], ["Ag", "4i", 0.4277, 0, 0.1775], ["Zn", "4i", 0.0398, 0, 0.9176], ["Zn", "4i", 0.3985, 0, 0.3893]], "relaxed_in": "r²SCAN", "starting_structure": "a calculated one from the Alexandria database"}, "ground_state": {"method": "r²SCAN", "program": "dft", "energy_above_hull_meV_per_atom": 35, "magnetic_order": "none"}, "notes_on_the_results": {"notes": ["The free electrons' plasma energy is 2.68 eV (3.0 along b, 2.8 at 36° from c and 2.2 at 10° from a). The plasmon is given for light polarised in the direction in which the crystal conducts best. With the transitions between bands, the lowest plasmon lies at 7.41 eV, where that polarisation's ε₁ rises through zero and ε₂, with the free electrons' part, is 1.2.", "For light polarised in the direction in which the crystal conducts best, the ε₂ of the transitions between bands is already over 1 at 0.3 eV, the lowest energy that is looked at, so no onset is given. A clear window, in which it stays under 1 just above the plasmon, is looked for only where the plasmon lies under 5 eV.", "At 633 nm, by axis, ε is −13 + 10i at 25° from c, −9.4 + 9.0i along b and −7.1 + 7.8i at 50° from a. Depending on the polarisation, the reflectance runs from 63 to 73%, a contrast of 10 points.", "The absorption of a small sphere of it in water has no strong, clear peak between 0.5 and 5 eV, but rises to 94 μm² per μm³ by 5 eV. The sphere's plasmon needs ε₁ near −3.5 and a small ε₂.", "From 7.30 eV to 7.59 eV, ε₁ is negative for one polarisation and positive for another, and that is the widest of several such stretches. But to count as hyperbolic it has to be larger in size than ε₂ in both, and no such range is 0.05 eV wide. Within that stretch it comes nearest at 7.48 eV, where ε is −0.11 + 1.3i at 54° from a and 0.10 + 1.2i along b."]}, "run_times": {"this_property": ["r²SCAN single point with independent-particle optics (10 atoms, 240 k-points, 169 bands, k·p interpolation between the k-points): 57 s on 16 vCPUs (AMD EPYC)."]}}